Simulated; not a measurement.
{"formula": "CsRbGa2As2O7", "space_group": "Imm2", "property": "band gap", "method": {"name": "HSE06, without phonons or spin–orbit coupling, but for the values that name the coupling", "program": "dft", "known_error": "In our tests on crystals other than halides to which it gave 4 to 6 eV, HSE06 missed 14 measured band gaps by 0.4 eV on average, nearly always too narrow, and 28 edges of absorption by as much, either way."}, "notes": ["HSE06's band edges were sought on its k-mesh, at points where the ground state's bands lie at or near their edges, and where its own levels pointed to a narrower gap. So a place that symmetry doesn't fix is usually taken from those bands, and is only rough.", "Coordinates of k are in the reciprocal axes of the conventional cell."], "structure": {"cell": {"a": 5.58, "b": 9.979, "c": 8.884}, "sites": [["Cs", "2a", 0, 0, 0], ["Rb", "2b", 0, 0.5, 0.1546], ["Ga", "4d", 0, 0.3362, 0.7454], ["As", "4d", 0, 0.2103, 0.4167], ["O", "2b", 0, 0.5, 0.8325], ["O", "4d", 0, 0.3498, 0.5384], ["O", "8e", 0.2374, 0.267, 0.2993]], "relaxed_in": "r²SCAN", "starting_structure": "a calculated one from the Open Quantum Materials Database"}, "values": {"band_gap_eV": 4.96, "gap_type": "indirect", "valence_top_at": "near k = (0.38, 0, 0)", "conduction_bottom_at": "near k = (0, 0, 0.69)", "least_direct_gap_eV": 5.09, "least_direct_gap_at": "near k = (0, 0, 0.69)", "band_gap_with_spin_orbit_eV": 4.96}, "ground_state": {"method": "r²SCAN", "program": "dft", "energy_above_hull_meV_per_atom": 1, "band_gap_eV": 4.14, "magnetic_order": "none"}, "notes_on_the_results": {"notes": ["Spin–orbit coupling doesn't change the gap in r²SCAN on this structure, and so is taken not to change HSE06's."]}, "run_times": {"this_property": ["HSE06 single point with band energies (13 atoms, 32 k-points, bands at 3 k-points): 23 s on 16 vCPUs (AMD EPYC).", "r²SCAN+SOC single point with band energies (13 atoms, 45 k-points, with a search for the band edges over many further k-points): 23 s on 16 vCPUs (AMD EPYC).", "Together these used 12 vCPU-minutes.", "Of these, the runs added for a study of the band edges with spin–orbit coupling (methods run: r²SCAN+SOC) used 6.1 vCPU-minutes.", "A calculation may also rest on runs that weren't added for it."]}}